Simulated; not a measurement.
{"formula": "Zn7(SO4)2(OH)10", "space_group": "P-1", "property": "elastic stiffness", "method": {"name": "r²SCAN, from the stresses under strains of about 1% with the atoms relaxed, at 0 K", "program": "dft", "known_error": "In our tests of r²SCAN on semiconductors and insulators without moments, the bulk modulus was typically 6% from the measured one (167 crystals), and the shear modulus 4%, mostly too high (57)."}, "notes": ["The constants are the independent ones, in Voigt's notation, with x along a and y in the plane of a and b.", "The first three moduli are a polycrystal's, as Hill's means of Reuss's and Voigt's bounds, and they give the sound speeds and the Debye temperature. The hydrostatic bulk modulus is a single crystal's, in the limit of zero pressure. The minimum conductivity is Cahill's estimate of what vibrations alone would carry in the same solid fully disordered, at high temperature, and isn't the crystal's.", "An elastically stable crystal can still have unstable vibrations.", "The remaining notes are on the crystal's structure and ground state.", "The gap in r²SCAN is typically 20 to 30% too narrow, by our tests."], "structure": {"cell": {"a": 5.452, "b": 8.013, "c": 8.941, "alpha": 67.11, "beta": 85.32, "gamma": 84.61}, "sites": [["Zn", "1a", 0, 0, 0], ["Zn", "2i", -0.0009, 0.6584, 0.332], ["Zn", "2i", 0.4605, 0.6512, 0.6066], ["Zn", "2i", 0.4963, 0.8127, 0.1883], ["H", "2i", 0.1089, 0.3222, 0.4009], ["H", "2i", 0.2297, -0.0064, 0.7445], ["H", "2i", 0.2248, 0.6607, 0.0631], ["H", "2i", 0.2163, 0.8929, 0.4005], ["H", "2i", 0.253, 0.4458, 0.8498], ["S", "2i", 0.2848, 0.221, 0.1766], ["O", "2i", 0.0879, 0.1553, 0.3037], ["O", "2i", 0.1855, 0.402, 0.4401], ["O", "2i", 0.196, 0.0893, 0.7857], ["O", "2i", 0.1988, 0.7513, 0.1107], ["O", "2i", 0.2326, 0.4073, 0.0639], ["O", "2i", 0.2898, 0.7751, 0.4065], ["O", "2i", 0.2966, 0.435, 0.7453], ["O", "2i", 0.3189, 0.0979, 0.0827], ["O", "2i", 0.4767, 0.7961, 0.7435]], "relaxed_in": "r²SCAN", "starting_structure": "a calculated one from the Materials Project"}, "values": {"bulk_modulus_GPa": 65.8, "shear_modulus_GPa": 25.4, "young_modulus_GPa": 67.4, "poisson_ratio": 0.33, "elastically_stable": true, "elastic_constants_GPa": {"C11": 115, "C12": 40.7, "C13": 44.9, "C22": 99.7, "C23": 59.5, "C33": 108, "C44": 31.8, "C55": 25.7, "C66": 21.7, "C14": -8.2, "C15": 6.4, "C16": 5.7, "C24": 12.3, "C25": 5.1, "C26": 8.2, "C34": -8.2, "C35": 8.2, "C36": 3.8, "C45": 3.8, "C46": 0.5, "C56": -5.5}, "density_g_per_cm3": 3.8, "hydrostatic_bulk_modulus_GPa": 63.5, "bulk_modulus_bounds_GPa": [63.5, 68.2], "shear_modulus_bounds_GPa": [23.0, 27.7], "universal_anisotropy_index": 1.1, "bulk_over_shear_modulus": 2.6, "young_moduli_along_x_y_z_GPa": [88.7, 53.1, 61.1], "linear_compressibilities_along_x_y_z_per_TPa": [5.57, 5.67, 4.51], "longitudinal_sound_speed_km_per_s": 5.12, "transverse_sound_speed_km_per_s": 2.58, "mean_sound_speed_km_per_s": 2.89, "debye_temperature_K": 404, "minimum_lattice_thermal_conductivity_W_per_m_K": 1.3}, "ground_state": {"method": "r²SCAN", "program": "dft", "energy_above_hull_meV_per_atom": 0, "magnetic_order": "none"}, "run_times": {"this_property": ["r²SCAN relaxation in a fixed cell for the elastic constants, 13 runs (37 atoms, 60 k-points): from 19 s (2 steps) to 38 s (6 steps) on 16 vCPUs (AMD EPYC), summing to 6.6 min."]}}